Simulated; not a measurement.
{"title": "B(C₂H₅)₃(g) + NH₂* → NH(B(C₂H₅)₂)* + C₂H₆(g), at a surface Al atom on otherwise H-covered AlN(0001)", "sort": "exchange with a surface group", "process": "epitaxy on AlN from the vapour, or its doping, pretreatment or contamination", "equation": "B(C₂H₅)₃(g) + NH₂* → NH(B(C₂H₅)₂)* + C₂H₆(g)", "surface": "H-covered AlN(0001): the face that ends in Al. Three top atoms in four bear H, except at the reacting site. The site is two neighbouring top atoms (Al and Al), of which the first bears NH₂ and the second H. The step takes place at the first of those two atoms. In the equation, * marks a group on the surface.", "molecules": ["triethylborane"], "series": [{"series": "exchange with a surface group, as the reaction changes (crystal: AlN; face: (0001); cover of the other sites: H; other atom's group: H; at a surface Al atom, with one top atom in four uncovered)", "what_changes": "the reaction", "here": "B(C₂H₅)₃(g) + NH₂* → NH(B(C₂H₅)₂)* + C₂H₆(g)"}, {"series": "exchange with a surface group, as the crystal changes (reaction: B(C₂H₅)₃(g) + NH₂* → NH(B(C₂H₅)₂)* + C₂H₆(g); face: (0001); cover of the other sites: H; other atom's group: H)", "what_changes": "the crystal", "here": "AlN, at a surface Al atom, with one top atom in four uncovered"}], "method": {"slab": "The slab has 8 atomic layers, and was built at the bulk's r²SCAN+rVV10 lattice constants. Its lowest two layers are held, as is the underside's ending of H on three dangling bonds in four and BF₃ on the fourth. The top's reconstruction and cover were chosen, and weren't tested against others. For this record DFT relaxed all but the 45 held atoms of the slab's 128 (Al₄₈B₃N₄₉H₁₉F₉), in a periodic cell of 10.75 by 10.75 Å at 120° (1.00 nm²) that is 30 Å high. Any DFT that went into making the slab beforehand, as for its lattice constants, was done in our DFT code, another plane-wave PAW code.", "dft": "Plane-wave PAW DFT in VASP 6.6.1, with a cutoff of 500 eV, a 2×2 mesh of k-points shifted from Γ by 0.5 and 0.5 of a step, Gaussian smearing of 0.02 eV and a dipole correction. Each gas is one molecule in a box, at the same cutoff. The PAW datasets are VASP's Al, B_GW, C_GW_new, F_GW_new, H_GW and N_GW_new, whose projectors are applied in real space on slabs. Structures were converged on r²SCAN+rVV10's own forces, to 0.03 eV/Å unless a doubt says otherwise, by our optimiser, in which a learned potential only chooses the next point. Each energy is then a single point from a fresh start, with its total moment held at a whole number. Where a closed shell on a slab had orbitals that polarise easily, or a narrow gap, a start with opposed moments was tried too, and a triplet if that won, if the gap was narrow or, in r²SCAN+rVV10, if one atom had filled and empty levels close together. A molecule with a small gap was tried at other total moments. Other methods began from r²SCAN+rVV10's moments, and on a slab kept an open shell's total. The lowest state is given, and that search can miss a lower one. The values in HSE06-D3(BJ), rev-vdW-DF2 and RPBE are such single points on r²SCAN+rVV10's structures, and not those methods' own minima or saddles. RPBE has no dispersion term, so can put a state that dispersion binds, as it does a large adsorbed molecule, far too high. Short launches in RPBE start each run, seed its spins, and print the charges of r²SCAN+rVV10's orbitals, which they then hold still. Their energies and forces, of which VASP can warn, aren't used.", "search": "Paths were searched with the potential PET-MAD (PET-MAD-S 1.6, learned from r²SCAN without spin), with D3(BJ) added. From 2 choices of reacting atoms it relaxed 144 poses with the bonds half made, tried to climb from 18 of them to saddles, and drove the bonds from 10 other starts, and found 20 paths, repeats included. 4 of the lowest paths were then tried in DFT. The record gives one that runs downhill from the gas if there is one, and otherwise the lowest, preferring those without side reactions. Each saddle has a negative curvature in DFT, and was followed down on both sides. A lower path, or another reaction altogether, may exist. Any barrier between the gas and the path's start wasn't searched for in DFT.", "zero_point_terms": "They are harmonic, from the vibrations of 19 atoms at and around the reacting bonds, with all the others held. Each is for r²SCAN+rVV10's own states, and needn't suit a method whose value is between others. None is given for a value whose free molecule isn't wholly among those atoms. DFT's are from central differences of 0.03 Å, which soften the turning of an X–H, so that a free H₂'s or HF's reads up to about 200i cm⁻¹. "}, "known_errors": ["This sort of step hasn't been checked against measurements. Where 17 of our saddles' energies from the gas were set against experiments, mostly for small molecules on silicon and metals, r²SCAN+rVV10 was off by 0.38 eV on average (70% of their mean size), and too low in 16. On the same structures the error was 0.30 eV (55%) in rev-vdW-DF2, 0.28 eV (51%) in RPBE. These checks, and any counts of repeated searches, are from calculations in our DFT code, another code. On our DFT code's structures for 81 cases, VASP's barriers and energies differed from that code's by a mean 0.016 eV in r²SCAN+rVV10 (1.4% of their mean size), by 0.009 eV or less in HSE06-D3(BJ) and RPBE (under 1%), and by 0.031 eV in rev-vdW-DF2 (3%). In the 38 quickest of 64 cases that were repeated whole, r²SCAN+rVV10's values differed by a median 0.013 eV (1%). But three of those searches ended with another path or site, and had values up to fourfold, or 1.5 eV, apart.", "In 94 random steps of this kind, a second search with two to four times the tries found a path more than 0.1 eV lower, or one with no barrier, in 6, where barriers averaged 1.0 eV. Six slower ones hadn't ended, and neither search can find a mechanism that wasn't among its routes.", "In our DFT code, a finer k-mesh moved barriers and reaction energies by under 0.01 eV on average (under 1%), and by 0.17 eV at most.", "Energies are electronic ones, extrapolated to no smearing, with no zero-point, thermal or entropy terms and no spin–orbit coupling. They hold for this slab and coverage, and the slab's size wasn't varied for this case."], "doubts": ["Some of these results are doubtful; see the notes after them."], "reacting_bonds": {"site_and_mechanism": "the two bonds swap partners", "bonds_to_form": ["B129–N126", "C130–H127"], "bonds_to_break": ["B129–C130", "N126–H127"]}, "outcome": "One saddle was found on the path.", "values": [{"quantity": "barrier", "definition": "The energy of the saddle less that of the path's start.", "eV": {"r²SCAN+rVV10": 1.48, "HSE06-D3(BJ)": 1.54, "rev-vdW-DF2": 1.43, "RPBE": 1.39}, "agreement": "The slab's 3 methods with dispersion span 0.11 eV, or 7% of r²SCAN+rVV10's value.", "zero_point_term_to_add_eV": {"r²SCAN+rVV10": -0.14}}, {"quantity": "saddle's energy from the gas", "definition": "The energy of the saddle less that of the reactants apart. It's negative where the saddle lies below the gas's level.", "eV": {"r²SCAN+rVV10": 0.62, "HSE06-D3(BJ)": 0.47, "rev-vdW-DF2": 0.64, "RPBE": 1.98}, "agreement": "The slab's 3 methods with dispersion agree on the sign, and span 0.17 eV, or 27% of r²SCAN+rVV10's value. RPBE, without dispersion, has the same sign as r²SCAN+rVV10."}, {"quantity": "reverse barrier", "definition": "The energy of the saddle less that of the path's end.", "eV": {"r²SCAN+rVV10": 2.22, "HSE06-D3(BJ)": 2.21, "rev-vdW-DF2": 2.16, "RPBE": 2.57}, "agreement": "The slab's 3 methods with dispersion span 0.06 eV, or 3% of r²SCAN+rVV10's value.", "zero_point_term_to_add_eV": {"r²SCAN+rVV10": -0.07}}, {"quantity": "largest rise", "definition": "Each method's own largest rise from one state to a later one, between the reactants and the products, among the states that it calculated. In r²SCAN+rVV10 it's from the path's start to the saddle.", "eV": {"r²SCAN+rVV10": 1.48, "HSE06-D3(BJ)": 1.54, "rev-vdW-DF2": 1.43, "RPBE": 1.98}, "agreement": "The slab's 3 methods with dispersion span 0.11 eV, or 7% of r²SCAN+rVV10's value.", "zero_point_term_to_add_eV": {"r²SCAN+rVV10": -0.14}}, {"quantity": "adsorption energy", "definition": "The energy of the path's start less that of the reactants apart. It's negative where the gas binds. The value includes a change of the surface's own, in which Al10–N126 parted. Only places near the reacting sites were searched.", "eV": {"r²SCAN+rVV10": -0.86, "HSE06-D3(BJ)": -1.08, "rev-vdW-DF2": -0.79, "RPBE": 0.59}, "agreement": "The slab's 3 methods with dispersion agree on the sign, and span 0.29 eV, or 34% of r²SCAN+rVV10's value. RPBE, without dispersion, has the opposite sign to r²SCAN+rVV10."}, {"quantity": "reaction energy", "definition": "The energy of the products apart less that of the reactants apart. It's negative where the step releases energy. The surface after was relaxed from this path's end, and may not be in its lowest form.", "eV": {"r²SCAN+rVV10": -1.42, "HSE06-D3(BJ)": -1.53, "rev-vdW-DF2": -1.33, "RPBE": -0.67}, "agreement": "The slab's 3 methods with dispersion agree on the sign, and span 0.20 eV, or 14% of r²SCAN+rVV10's value. RPBE, without dispersion, has the same sign as r²SCAN+rVV10."}, {"quantity": "reaction energy before anything leaves", "definition": "The energy of the path's end less that of the reactants apart.", "eV": {"r²SCAN+rVV10": -1.6, "HSE06-D3(BJ)": -1.75, "rev-vdW-DF2": -1.52, "RPBE": -0.59}, "agreement": "The slab's 3 methods with dispersion agree on the sign, and span 0.23 eV, or 14% of r²SCAN+rVV10's value. RPBE, without dispersion, has the same sign as r²SCAN+rVV10."}, {"quantity": "desorption energy of what leaves", "definition": "The energy of the products apart less that of the path's end. It includes the surface's relaxation afterwards, and no barrier to it was searched for.", "eV": {"r²SCAN+rVV10": 0.18, "HSE06-D3(BJ)": 0.22, "rev-vdW-DF2": 0.19, "RPBE": -0.09}, "agreement": "The slab's 3 methods with dispersion agree on the sign, and span 0.04 eV, or 22% of r²SCAN+rVV10's value. RPBE, without dispersion, has the opposite sign to r²SCAN+rVV10.", "zero_point_term_to_add_eV": {"r²SCAN+rVV10": -0.01}}], "rate_constants": {"about": "log₁₀ of rates in s⁻¹ over one saddle at one site, by harmonic transition-state theory. Each takes its method's energies, and r²SCAN+rVV10's quantum vibrations of the atoms that the zero-point terms cover, with those under 50 cm⁻¹ raised to that. The spread is that of the methods with dispersion. It isn't the whole error, since tunnelling, other paths, anharmonic motion and the other atoms' entropy are left out. None is given where a barrier is too low for the theory, or from a molecule that the method binds by under 3kT. They haven't been checked against measurements, and aren't rates of growth or etching.", "tables": [{"of": "From the path's start over the saddle. The molecule can desorb instead, so this doesn't rank gases by how readily they react.", "rates": [{"celsius": 1100, "log10_per_second": {"r²SCAN+rVV10": 8.4, "HSE06-D3(BJ)": 8.2, "rev-vdW-DF2": 8.6, "RPBE": null}, "spread_in_decades": 0.4}, {"celsius": 1350, "log10_per_second": {"r²SCAN+rVV10": 9.2, "HSE06-D3(BJ)": 9.0, "rev-vdW-DF2": 9.3, "RPBE": null}, "spread_in_decades": 0.3}, {"celsius": 1600, "log10_per_second": {"r²SCAN+rVV10": 9.8, "HSE06-D3(BJ)": 9.6, "rev-vdW-DF2": 9.9, "RPBE": null}, "spread_in_decades": 0.3}]}]}, "notes": ["HSE06-D3(BJ)'s exact exchange is on VASP's coarser grid (PRECFOCK = Fast). "], "states": {"about": "All of these are r²SCAN+rVV10's, unless a key names another method. An atom's number is its place in the cell, and a bonded neighbour is any atom within about 1.3 times the sum of the covalent radii, which at a saddle can be a mere contact. Energies count from the surface before the step, with any arriving gas far away. An imaginary wavenumber is from DFT's curvature along a direction that the optimiser's model gave, so its size is roughly a lower limit. Stiff vibrations are the harmonic ones above 1300 cm⁻¹, of the atoms around the reacting bonds alone. A slab's gap and edges are those of the whole thin slab at its k-points, surface states and underside included, so they aren't the material's own. Those points omit Γ, so they can overstate even the slab's gap, and serve only to compare states. Where a molecule has no bound empty level, its LUMO is a state of its box. The dipole is the whole cell's, and is positive where its positive end is on top. Bader's charges are from VASP's smooth valence density, in basins that critic2 found, and in tests lay up to 0.23 e from those of our DFT code (about 6% of Si's, and 10% of H's). ", "in_order": [{"state": "the surface before the step", "is": "a minimum", "lengths_Å": {"N126–H127": 1.02}, "stiff_vibrations_per_cm": [1540, 3361, 3461], "bonded_neighbours_Å": {"N126": "H128 1.02, H127 1.02, Al6 2.00, Al10 2.02", "H127": "N126 1.02"}, "bader_charges_e": {"N126": -1.73, "H127": 0.47}, "gap_eV": {"r²SCAN+rVV10": 4.21, "HSE06-D3(BJ)": 5.01}, "band_edges_from_the_vacuum_eV": {"r²SCAN+rVV10": {"highest_filled": -7.56, "lowest_empty": -3.35}, "HSE06-D3(BJ)": {"highest_filled": -8.07, "lowest_empty": -3.06}}, "dipole_e_Å": 0.06}, {"state": "the arriving gas", "is": "a molecule of BC₆H₁₅", "lengths_Å": {"B129–C130": 1.57}, "bonded_neighbours_Å": {"B129": "C144 1.57, C137 1.57, C130 1.57", "C130": "H135 1.10, H136 1.10, C131 1.54, B129 1.57"}, "bader_charges_e": {"B129": 2.0, "C130": -0.56}, "homo_lumo_gap_eV": {"r²SCAN+rVV10": 5.9, "HSE06-D3(BJ)": 6.75}}, {"state": "the path's start", "is": "a minimum", "energy_eV": -0.86, "lengths_Å": {"B129–N126": 1.71, "C130–H127": 2.42, "B129–C130": 1.62, "N126–H127": 1.02}, "bonded_neighbours_Å": {"N126": "H127 1.02, H128 1.03, B129 1.71, Al6 1.90", "H127": "N126 1.02", "B129": "C130 1.62, C144 1.63, C137 1.68, N126 1.71", "C130": "H136 1.10, H135 1.10, C131 1.53, B129 1.62"}, "bader_charges_e": {"N126": -1.67, "H127": 0.45, "B129": 1.96, "C130": -0.45, "sum over the atoms from the gas": -0.09}, "gap_eV": {"r²SCAN+rVV10": 2.8, "HSE06-D3(BJ)": 3.71}, "dipole_e_Å": -0.15, "other_bonds_since_the_reactants": "Al1–C137, Al1–H142 and Al1–H143 formed, and Al10–N126 parted"}, {"state": "the saddle", "is": "a saddle", "energy_eV": 0.62, "lengths_Å": {"B129–N126": 1.6, "C130–H127": 1.38, "B129–C130": 1.86, "N126–H127": 1.35}, "angles_deg": {"C130–B129–N126": 100, "H127–N126–B129": 56, "B129–C130–H127": 48, "N126–H127–C130": 155}, "imaginary_wavenumber_per_cm": 1353, "bonded_neighbours_Å": {"N126": "H128 1.02, H127 1.35, B129 1.60, Al6 1.82", "H127": "N126 1.35, C130 1.38, B129 1.40", "B129": "H127 1.40, N126 1.60, C144 1.61, C137 1.64, C130 1.86", "C130": "H135 1.09, H136 1.10, H127 1.38, C131 1.52, B129 1.86"}, "bader_charges_e": {"N126": -1.83, "H127": 0.31, "B129": 1.99, "C130": -0.36}, "gap_eV": {"r²SCAN+rVV10": 2.8, "HSE06-D3(BJ)": 3.64}, "dipole_e_Å": 0.18, "other_bonds_since_the_reactants": "Al1–C137 and Al1–H142 formed, and Al10–N126 parted"}, {"state": "the path's end", "is": "a minimum", "energy_eV": -1.6, "lengths_Å": {"B129–N126": 1.4, "C130–H127": 1.09, "B129–C130": 3.95, "N126–H127": 3.17}, "bonded_neighbours_Å": {"N126": "H128 1.02, B129 1.40, Al6 1.82", "H127": "C130 1.09", "B129": "N126 1.40, C144 1.57, C137 1.63", "C130": "H127 1.09, H135 1.09, H136 1.09, C131 1.52"}, "bader_charges_e": {"N126": -1.92, "H127": -0.01, "B129": 2.07, "C130": 0.07}, "gap_eV": {"r²SCAN+rVV10": 3.83, "HSE06-D3(BJ)": 4.71}, "dipole_e_Å": 0.11, "other_bonds_since_the_reactants": "Al1–C137 and Al1–H143 formed, and Al10–N126 parted"}, {"state": "the surface after the step", "is": "a minimum", "lengths_Å": {"B129–N126": 1.4}, "stiff_vibrations_per_cm": [1381, 1423, 1452, 2797, 2893, 2988, 3018, 3468], "bonded_neighbours_Å": {"N126": "H128 1.02, B129 1.40, Al6 1.82", "B129": "N126 1.40, C144 1.57, C137 1.63"}, "bader_charges_e": {"N126": -1.93, "B129": 2.07}, "gap_eV": {"r²SCAN+rVV10": 3.86, "HSE06-D3(BJ)": 4.73}, "band_edges_from_the_vacuum_eV": {"r²SCAN+rVV10": {"highest_filled": -7.04, "lowest_empty": -3.19}, "HSE06-D3(BJ)": {"highest_filled": -7.63, "lowest_empty": -2.9}}, "dipole_e_Å": 0.14, "other_bonds_since_the_reactants": "Al1–C137, Al1–H142 and Al1–H143 formed, and Al10–N126 parted"}, {"state": "the leaving gas", "is": "a molecule of C₂H₆", "lengths_Å": {"C130–H127": 1.09}, "bonded_neighbours_Å": {"H127": "C130 1.09", "C130": "H136 1.09, H127 1.09, H135 1.09, C131 1.52"}, "bader_charges_e": {"H127": -0.06, "C130": 0.15}, "homo_lumo_gap_eV": {"r²SCAN+rVV10": 8.33, "HSE06-D3(BJ)": 8.74}}]}, "structures": {"about": "Positions in Å of the reacting groups and the atoms that hold them, with the vacuum along +z. The slab is periodic in its plane, so two bonded atoms may be printed a cell apart. The minima and saddles are r²SCAN+rVV10's.", "the path's start": "Al1 3.59 0.01 16.10; Al6 3.56 3.08 16.14; N126 3.50 3.12 18.04; H127 4.27 3.73 18.35; H128 2.65 3.63 18.30; B129 3.58 1.86 19.19; C130 4.92 2.13 20.06; C131 4.89 3.38 20.94; H132 5.83 3.52 21.48; H133 4.73 4.30 20.36; H134 4.08 3.33 21.68; H135 5.09 1.27 20.71; H136 5.82 2.18 19.42; C137 3.69 0.40 18.36; C138 3.73 -0.81 19.29; H139 3.72 -1.77 18.77; H140 4.65 -0.76 19.88; H141 2.88 -0.78 19.97; H142 2.72 0.41 17.79; H143 4.63 0.46 17.77; C144 2.24 1.83 20.10; C145 1.49 3.15 20.32; H146 0.76 3.08 21.13; H147 2.16 3.98 20.58; H148 0.93 3.45 19.43; H149 1.50 1.10 19.73; H150 2.55 1.45 21.09", "the saddle": "Al1 3.59 0.01 16.05; Al6 3.56 3.07 16.16; N126 3.42 2.96 17.97; H127 4.43 2.82 18.86; H128 2.80 3.69 18.34; B129 3.48 1.82 19.08; C130 5.02 2.32 20.00; C131 4.91 3.48 20.98; H132 5.81 3.57 21.59; H133 4.77 4.43 20.46; H134 4.07 3.35 21.67; H135 5.07 1.36 20.52; H136 5.97 2.37 19.45; C137 3.75 0.34 18.43; C138 3.92 -0.81 19.42; H139 3.98 -1.79 18.93; H140 4.85 -0.67 19.98; H141 3.09 -0.83 20.11; H142 2.79 0.18 17.87; H143 4.66 0.40 17.80; C144 2.29 1.81 20.16; C145 1.52 3.12 20.37; H146 0.80 3.03 21.19; H147 2.17 3.96 20.60; H148 0.95 3.38 19.47; H149 1.56 1.04 19.85; H150 2.68 1.46 21.13", "the path's end": "Al1 3.59 0.01 16.01; Al6 3.58 3.08 16.12; N126 3.57 2.98 17.93; H127 6.16 2.75 19.74; H128 3.39 3.87 18.40; B129 3.42 1.92 18.83; C130 6.85 2.76 20.60; C131 6.60 3.97 21.49; H132 7.31 4.00 22.32; H133 6.71 4.90 20.93; H134 5.60 3.95 21.92; H135 6.72 1.82 21.14; H136 7.86 2.76 20.19; C137 3.64 0.38 18.35; C138 3.89 -0.64 19.46; H139 4.05 -1.65 19.07; H140 4.78 -0.36 20.03; H141 3.04 -0.67 20.14; H142 2.70 0.07 17.84; H143 4.57 0.38 17.73; C144 3.02 2.16 20.34; C145 2.71 3.61 20.71; H146 2.45 3.71 21.76; H147 3.57 4.26 20.52; H148 1.87 4.00 20.12; H149 2.15 1.52 20.57; H150 3.81 1.76 20.98"}, "notes_on_the_results": {"doubts": ["As relaxed, the surface differs from the surface as it was built and described: it has gained 1 Al–N bond."]}, "run_times": ["relaxations with the learned potential PET-MAD and D3(BJ) (128 atoms): 160 s on 8 vCPUs (AMD EPYC).", "search for the step's paths with the learned potential PET-MAD and D3(BJ) (150 atoms): 5,431 s on 16 vCPUs (AMD EPYC).", "r²SCAN+rVV10 relaxation in VASP, with the learned potential PET-MAD choosing the steps, 5 runs (128 to 150 atoms): 515 to 1,150 s each on 32 vCPUs (AMD EPYC, Intel Xeon).", "r²SCAN+rVV10 single point in VASP, after a rough start in RPBE, 8 runs (128 to 150 atoms): 380 to 616 s each on 32 vCPUs (AMD EPYC, Intel Xeon).", "r²SCAN+rVV10 relaxation of a molecule in VASP, with the learned potential PET-MAD choosing the steps, 2 runs (8 to 22 atoms): 116 to 557 s each on 8 vCPUs (AMD EPYC, Intel Xeon).", "r²SCAN+rVV10 single point of a molecule in VASP, after a rough start in RPBE, 2 runs (8 to 22 atoms): 94 to 169 s each on 8 vCPUs (AMD EPYC, Intel Xeon).", "r²SCAN+rVV10 search for saddles and their ends in VASP, with the learned potential PET-MAD choosing the steps (150 atoms): 10,714 s on 32 vCPUs (Intel Xeon).", "rev-vdW-DF2 single point of a molecule in VASP, after a rough start in RPBE, 2 runs (8 to 22 atoms): 40 to 82 s each on 8 vCPUs (AMD EPYC).", "RPBE single point of a molecule in VASP, after a rough start in RPBE, 2 runs (8 to 22 atoms): 22 to 58 s each on 8 vCPUs (AMD EPYC, Intel Xeon).", "HSE06-D3(BJ) single point of a molecule in VASP, after a rough start in RPBE, 2 runs (8 to 22 atoms): 35 to 82 s each on 8 vCPUs (AMD EPYC).", "rev-vdW-DF2 single point in VASP, after a rough start in RPBE, 5 runs (128 to 150 atoms): 367 to 470 s each on 16 vCPUs (AMD EPYC, Intel Xeon).", "RPBE single point in VASP, after a rough start in RPBE, 5 runs (128 to 150 atoms): 319 to 448 s each on 16 vCPUs (AMD EPYC, Intel Xeon).", "HSE06-D3(BJ) single point in VASP, after a rough start in RPBE, 5 runs (128 to 150 atoms): 1,349 to 2,266 s each on 32 vCPUs (AMD EPYC, Intel Xeon).", "r²SCAN+rVV10 force constants by finite differences in VASP, 5 runs (128 to 150 atoms): 2,907 to 14,821 s each on 32 vCPUs (AMD EPYC, Intel Xeon).", "r²SCAN+rVV10 force constants by finite differences in VASP, 2 runs (8 to 22 atoms): 1,693 to 5,444 s each on 8 vCPUs (AMD EPYC)."]}